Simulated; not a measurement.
{"formula": "Y2Al2Sn", "space_group": "Cmmm", "property": "electric field gradients and quadrupole couplings", "method": {"name": "r²SCAN", "program": "dft", "known_error": "In our tests on 74 crystals, 83 quadrupole couplings of various elements lay typically 10% from the measured ones, and within 25% four times in five, though small ones can be far off."}, "notes": ["The gradients are for atoms at rest. Vzz is the tensor's principal value of largest size. A coupling is the size of eQVzz/h, for the isotope's tabulated quadrupole moment Q (Stone, IAEA, INDC(NDS)-0833, 2021).", "Spin–orbit coupling is left out, which can move the gradients at and beside Sn. In our tests it moved some heavy elements' by next to nothing, and Bi's in Bi₂Se₃ by over half."], "caution": "Some of these results are doubtful; see the notes after them.", "structure": {"cell": {"a": 4.502, "b": 14.554, "c": 3.512}, "sites": [["Y", "4i", 0, 0.1213, 0], ["Al", "4j", 0, 0.2959, 0.5], ["Sn", "2c", 0.5, 0, 0.5]], "relaxed_in": "r²SCAN", "starting_structure": "a calculated one from the Alexandria database"}, "values": {"sites": {"Y": {"Vzz_1e21_V_per_m2": -3.45, "asymmetry": 0.32}, "Al": {"Vzz_1e21_V_per_m2": -1.41, "asymmetry": 0.85, "Vzz_axis": "along a", "isotope": "27Al", "quadrupole_coupling_size_MHz": 4.99, "highest_NQR_line_MHz": 1.35}, "Sn": {"Vzz_1e21_V_per_m2": -17.3, "asymmetry": 0.17}}}, "ground_state": {"method": "r²SCAN", "program": "dft", "energy_above_hull_meV_per_atom": 92, "magnetic_order": "none"}, "notes_on_the_results": {"notes": ["By Löwdin's projections, Al's p orbital along the axis of Vzz holds 0.78 electrons, and the two across it 0.76 each on average. These counts move charge from anions to cations, so they compare only between sites with like neighbours, and to about 0.03 electron. In our tests an imbalance of under 0.2 electron followed the gradient poorly.", "At Y and Sn, a coarser mesh of k-points may change the gradient by up to a quarter, or by 0.04 × 10²¹ V/m² where it is small.", "Where the asymmetry is near 1, Vzz's sign and axis say little."]}, "run_times": {"this_property": ["r²SCAN single point with electric field gradients (5 atoms, 3,456 k-points): 8 s on 16 vCPUs (AMD EPYC).", "r²SCAN single point with electric field gradients (5 atoms, 1,728 k-points): 17 s on 4 vCPUs (Intel Xeon).", "r²SCAN single point (5 atoms, 768 k-points): 12 s on 4 vCPUs (Intel Xeon).", "Together these used 4.1 vCPU-minutes."]}}